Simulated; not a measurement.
{"formula": "MgO", "space_group": "Ibam", "property": "band gap", "method": {"name": "HSE06, without phonons or spin–orbit coupling, but for the values that name the coupling", "program": "dft", "known_error": "In our tests on four oxides of alkali or alkaline-earth metals to which it gave over 4 eV, HSE06 was 1.0 to 1.7 eV narrower than the measured band gap."}, "notes": ["In hindsight, the tests on four oxides probably overstate HSE06's error by about a fifth, since for Li₂O and CaO they set its indirect gap against a measured one that is probably direct. With its direct gaps for those two, HSE06 is about 0.8 to 1.35 eV too narrow."], "structure": {"cell": {"a": 6.121, "b": 14.406, "c": 4.159}, "sites": [["Mg", "8j", 0.1642, 0.1899, 0], ["Mg", "8j", 0.1662, 0.4293, 0], ["O", "8j", 0.1649, 0.8099, 0], ["O", "8j", 0.1703, 0.5706, 0]], "relaxed_in": "r²SCAN", "starting_structure": "a calculated one from the Alexandria database"}, "values": {"band_gap_eV": 4.75, "gap_type": "direct", "valence_top_at": "Γ", "conduction_bottom_at": "Γ", "least_direct_gap_eV": 4.75, "band_gap_with_spin_orbit_eV": 4.75}, "measured": ["Measured on MgO (rock-salt, Fm-3m): band gap 7.8 eV (approximate).", "Measured on MgO (Fm-3m): band gap 7.8 eV (direct).", "Measured on MgO (Fm-3m): band gap 7.8 eV.", "Measured on MgO (Fm-3m): band gap 7.7 eV (direct, optical)."], "ground_state": {"method": "r²SCAN", "program": "dft", "energy_above_hull_meV_per_atom": 105, "band_gap_eV": 3.75, "magnetic_order": "none"}, "notes_on_the_results": {"notes": ["Spin–orbit coupling doesn't change the gap in r²SCAN on this structure, and so is taken not to change HSE06's.", "The remaining notes are on the crystal's structure and ground state.", "The crystal lies 105 meV per atom above another structure of this formula, a measured one (COD 9006768) in space group Fm-3m."]}, "run_times": {"this_property": ["HSE06 single point with band energies (16 atoms, 36 k-points, bands at 4 k-points): 16 s on 16 vCPUs (AMD EPYC).", "r²SCAN+SOC single point with band energies (16 atoms, 48 k-points, with a search for the band edges over many further k-points): 11 s on 16 vCPUs (AMD EPYC).", "Together these used 7.2 vCPU-minutes.", "Of these, the runs added for a study of the band edges with spin–orbit coupling (methods run: r²SCAN+SOC) used 2.9 vCPU-minutes.", "A calculation may also rest on runs that weren't added for it."]}}